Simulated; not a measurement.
{"series": "The ions of Cu(py)X, in the gas", "what_changes": "the ligand X", "about": "These values are gathered from the members' own records, and the series may have further members that aren't given here. A pair of members is compared in the methods that have both. The methods disagree on it if two put it in opposite orders, each by more than any stated margin, and it's otherwise too close to tell if one is within that margin. Signs are counted likewise. A percentage is null where the mean size is within the margin. Agreement between methods doesn't show that they're right.", "quantities": [{"quantity": "the vertical ionisation energy, in eV", "methods_and_checks": ["Single points in PySCF, in a triple-zeta basis with diffuse functions (quadruple zeta for CCSD(T)), on ωB97X-D3(BJ) structures, with a shared spin–orbit shift and, unless the value is vertical, zero-point energy. A member may never have been made. The check that follows covers only the members that are marked as within it. On 24 measured vertical ionisation energies of transition metals' compounds (d⁰ and d¹⁰ halides and oxides, metallocenes and two carbonyls), ωB97M-V is off by a mean of 0.22 eV (2.3%), which passes the limit of 5% that was set beforehand, as do its trends."], "members": [{"member": "CuCp(py) (X = Cp)", "note": "The double hybrid lies 0.89 eV outside the other functionals' range for this value. Either side may be wrong, as where one determinant describes a species badly.", "ωB97M-V": 6.6, "PBE0-D3(BJ)": 6.51, "r²SCAN-D4": 6.49, "B2GP-PLYP-D3(BJ)": 7.49}, {"member": "CuCl(py) (X = Cl)", "note": "The double hybrid lies 0.88 eV outside the other functionals' range for this value. Either side may be wrong, as where one determinant describes a species badly.", "ωB97M-V": 8.54, "PBE0-D3(BJ)": 8.36, "r²SCAN-D4": 8.28, "B2GP-PLYP-D3(BJ)": 9.42, "CCSD(T)": 8.82}, {"member": "Cu(acac)(py) (X = acac, acetylacetonato)", "note": "The double hybrid lies 0.72 eV outside the other functionals' range for this value. Either side may be wrong, as where one determinant describes a species badly.", "ωB97M-V": 6.75, "PBE0-D3(BJ)": 6.51, "r²SCAN-D4": 6.39, "B2GP-PLYP-D3(BJ)": 7.47}], "agreement": {"margin": 0.05, "all methods": {"on_each_member's_sign": {"agree": 3, "disagree": 0}, "on_each_pair's_order": {"agree": 2, "disagree": 1}}, "PBE0-D3(BJ) against ωB97M-V": {"on_each_member's_sign": {"agree": 3, "disagree": 0}, "on_each_pair's_order": {"agree": 2, "disagree": 0, "too_close_to_tell": 1}, "mean_difference": -0.17, "mean_absolute_difference_as_percent_of_the_mean_size": 2.3, "mean_absolute_difference_in_changes_between_members_as_percent_of_their_mean_size": 7.7}, "r²SCAN-D4 against ωB97M-V": {"on_each_member's_sign": {"agree": 3, "disagree": 0}, "on_each_pair's_order": {"agree": 2, "disagree": 1}, "mean_difference": -0.243, "mean_absolute_difference_as_percent_of_the_mean_size": 3.3, "mean_absolute_difference_in_changes_between_members_as_percent_of_their_mean_size": 12.9}, "B2GP-PLYP-D3(BJ) against ωB97M-V": {"on_each_member's_sign": {"agree": 3, "disagree": 0}, "on_each_pair's_order": {"agree": 2, "disagree": 0, "too_close_to_tell": 1}, "mean_difference": 0.83, "mean_absolute_difference_as_percent_of_the_mean_size": 11.4, "mean_absolute_difference_in_changes_between_members_as_percent_of_their_mean_size": 8.8}}}, {"quantity": "the adiabatic ionisation energy, in eV", "methods_and_checks": ["Single points in PySCF, in a triple-zeta basis with diffuse functions (quadruple zeta for CCSD(T)), on ωB97X-D3(BJ) structures, with a shared spin–orbit shift and, unless the value is vertical, zero-point energy. A member may never have been made. Each ion has the lowest form that any start reached. Other isomers weren't searched for, and may lie lower. The check that follows covers only the members that are marked as within it. On 23 measured adiabatic ionisation energies of transition metals' compounds (small oxides, carbonyls, Cp compounds and three monofluorides), ωB97M-V is off by a mean of 0.22 eV (2.9%), which passes the limit of 5% that was set beforehand, as do its trends."], "members": [{"member": "CuCp(py) (X = Cp)", "note": "The double hybrid lies 0.80 eV outside the other functionals' range for this value. Either side may be wrong, as where one determinant describes a species badly.", "ωB97M-V": 6.51, "PBE0-D3(BJ)": 6.42, "r²SCAN-D4": 6.4, "B2GP-PLYP-D3(BJ)": 7.31}, {"member": "CuCl(py) (X = Cl)", "note": "The double hybrid lies 0.78 eV outside the other functionals' range for this value. Either side may be wrong, as where one determinant describes a species badly. In B2GP-PLYP-D3(BJ), CuCl(py)⁺ slid away from the electronic state that it started in.", "ωB97M-V": 8.46, "PBE0-D3(BJ)": 8.28, "r²SCAN-D4": 8.21, "B2GP-PLYP-D3(BJ)": 9.23, "CCSD(T)": 8.77}, {"member": "Cu(acac)(py) (X = acac, acetylacetonato)", "note": "The double hybrid lies 0.64 eV outside the other functionals' range for this value. Either side may be wrong, as where one determinant describes a species badly.", "ωB97M-V": 6.32, "PBE0-D3(BJ)": 6.11, "r²SCAN-D4": 6.03, "B2GP-PLYP-D3(BJ)": 6.96}], "agreement": {"margin": 0.05, "all methods": {"on_each_member's_sign": {"agree": 3, "disagree": 0}, "on_each_pair's_order": {"agree": 3, "disagree": 0}}, "PBE0-D3(BJ) against ωB97M-V": {"on_each_member's_sign": {"agree": 3, "disagree": 0}, "on_each_pair's_order": {"agree": 3, "disagree": 0}, "mean_difference": -0.16, "mean_absolute_difference_as_percent_of_the_mean_size": 2.3, "mean_absolute_difference_in_changes_between_members_as_percent_of_their_mean_size": 5.6}, "r²SCAN-D4 against ωB97M-V": {"on_each_member's_sign": {"agree": 3, "disagree": 0}, "on_each_pair's_order": {"agree": 3, "disagree": 0}, "mean_difference": -0.217, "mean_absolute_difference_as_percent_of_the_mean_size": 3.1, "mean_absolute_difference_in_changes_between_members_as_percent_of_their_mean_size": 8.4}, "B2GP-PLYP-D3(BJ) against ωB97M-V": {"on_each_member's_sign": {"agree": 3, "disagree": 0}, "on_each_pair's_order": {"agree": 3, "disagree": 0}, "mean_difference": 0.737, "mean_absolute_difference_as_percent_of_the_mean_size": 10.4, "mean_absolute_difference_in_changes_between_members_as_percent_of_their_mean_size": 7.5}}}, {"quantity": "the adiabatic electron affinity, in eV", "methods_and_checks": ["Single points in PySCF, in a triple-zeta basis with diffuse functions (quadruple zeta for CCSD(T)), on ωB97X-D3(BJ) structures, with a shared spin–orbit shift and, unless the value is vertical, zero-point energy. A member may never have been made. Each ion has the lowest form that any start reached. Other isomers weren't searched for, and may lie lower. The check that follows covers only the members that are marked as within it. On 36 measured adiabatic electron affinities of transition metals' compounds (mostly oxides and carbonyls, with only two halides), ωB97M-V is off by a mean of 0.20 eV (9.8%), which passes the limit of 12% that was set beforehand, as do its trends."], "members": [{"member": "CuCp(py) (X = Cp)", "ωB97M-V": 0.51, "PBE0-D3(BJ)": 0.6, "r²SCAN-D4": 0.58, "B2GP-PLYP-D3(BJ)": 0.46}, {"member": "CuCl(py) (X = Cl)", "ωB97M-V": 0.82, "PBE0-D3(BJ)": 0.88, "r²SCAN-D4": 0.88, "B2GP-PLYP-D3(BJ)": 0.73, "CCSD(T)": 0.81}, {"member": "Cu(acac)(py) (X = acac, acetylacetonato)", "ωB97M-V": 0.38, "PBE0-D3(BJ)": 0.45, "r²SCAN-D4": 0.5, "B2GP-PLYP-D3(BJ)": 0.29}], "agreement": {"margin": 0.05, "all methods": {"on_each_member's_sign": {"agree": 3, "disagree": 0}, "on_each_pair's_order": {"agree": 3, "disagree": 0}}, "PBE0-D3(BJ) against ωB97M-V": {"on_each_member's_sign": {"agree": 3, "disagree": 0}, "on_each_pair's_order": {"agree": 3, "disagree": 0}, "mean_difference": 0.0733, "mean_absolute_difference_as_percent_of_the_mean_size": 12.9, "mean_absolute_difference_in_changes_between_members_as_percent_of_their_mean_size": 6.8}, "r²SCAN-D4 against ωB97M-V": {"on_each_member's_sign": {"agree": 3, "disagree": 0}, "on_each_pair's_order": {"agree": 3, "disagree": 0}, "mean_difference": 0.0833, "mean_absolute_difference_as_percent_of_the_mean_size": 14.6, "mean_absolute_difference_in_changes_between_members_as_percent_of_their_mean_size": 13.6}, "B2GP-PLYP-D3(BJ) against ωB97M-V": {"on_each_member's_sign": {"agree": 3, "disagree": 0}, "on_each_pair's_order": {"agree": 3, "disagree": 0}, "mean_difference": -0.0767, "mean_absolute_difference_as_percent_of_the_mean_size": 13.5, "mean_absolute_difference_in_changes_between_members_as_percent_of_their_mean_size": 9.1}}}, {"quantity": "the peak of the total cross section for ionisation by electrons, in Å²", "methods_and_checks": ["The binary-encounter-Bethe (BEB) model, on PySCF's Hartree–Fock orbitals with its threshold moved to DFT's ionisation energy, or on G₀W₀'s levels from ωB97X-D3(BJ). Both have core potentials beyond Ne. On 1 measured peak cross section of a transition metal's compound, BEB on Hartree–Fock's levels is off by 0.30 Å² (2.0%), but that is too few to judge."], "members": [{"member": "CuCp(py) (X = Cp)", "BEB on Hartree–Fock's levels": 25.9, "BEB on G₀W₀'s levels": 30.1}, {"member": "CuCl(py) (X = Cl)", "BEB on Hartree–Fock's levels": 17.5, "BEB on G₀W₀'s levels": 19.4}, {"member": "Cu(acac)(py) (X = acac, acetylacetonato)", "BEB on Hartree–Fock's levels": 28.4, "BEB on G₀W₀'s levels": 34.4}], "agreement": {"BEB on G₀W₀'s levels against BEB on Hartree–Fock's levels": {"on_each_member's_sign": {"agree": 3, "disagree": 0}, "on_each_pair's_order": {"agree": 3, "disagree": 0}, "mean_difference": 4.03, "mean_absolute_difference_as_percent_of_the_mean_size": 16.9, "mean_absolute_difference_in_changes_between_members_as_percent_of_their_mean_size": 37.6}}}, {"quantity": "the mean static electronic polarisability, in Å³", "methods_and_checks": ["ωB97M-V without its VV10 term, in PySCF, with all electrons in x2c-TZVPPall and diffuse functions. The polarisability is the electronic part alone, from the dipole in small static fields. The check that follows covers only the members that are marked as within it. On 16 measured polarisabilities (of hydrides, halides, three metallocenes and OsO4), ωB97M-V is off by a mean of 0.31 Å³ (3.6%), which passes the limit of 6% that was set beforehand, as do its trends."], "members": [{"member": "CuCp(py) (X = Cp)", "ωB97M-V": 21.8}, {"member": "CuCl(py) (X = Cl)", "ωB97M-V": 15.4}, {"member": "Cu(acac)(py) (X = acac, acetylacetonato)", "ωB97M-V": 24.0}]}]}